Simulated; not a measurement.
{"formula": "Co13Rh3", "space_group": "P-6m2", "property": "Bader charges", "method": {"name": "r²SCAN, with Bader's analysis of the density", "program": "our DFT code", "known_error": "In our tests on over 100 crystals, our DFT code's and VASP's mean charges of an element differed by 0.01 e in the median, and by about 0.3 e at most, in perchlorates, where our DFT code's match a calculation with all the electrons."}, "notes": ["Sites are numbered by element in the order of the structure's list, and are given only where an element's atoms differ by 0.05 e or more.", "A Bader charge is not an oxidation state: in a salt it's usually smaller, and in an alloy it also counts how the atoms share the space.", "Our own script averages the atoms' charges, and gives any maximum of the density on a bond between two like atoms of a non-metal or metalloid to those atoms.", "Electrons between the atoms, as in an electride, count as an atom's unless the density has a maximum there.", "The remaining notes are on the crystal's structure and ground state.", "r²SCAN puts the magnetic metals Cr, Fe and Co too low in energy beside many of their compounds, so one that has been made can seem unstable, most of all where that element is among its competing phases.", "r²SCAN can give a metal moments that are too large, or that the real one lacks, and can choose the wrong order."], "caution": "The crystal's structure or ground state is in some doubt; see the notes after the results.", "values": {"mean_charges_e": {"Co": 0.13, "Rh": -0.56}, "charges_of_unlike_sites_e": {"Co1": 0.02, "Co2": 0.11, "Co3": 0.19, "Co4": 0.12, "Rh1": -0.52, "Rh2": -0.58}, "mean_basin_volumes_Å3": {"Co": 10.7, "Rh": 15.0}}, "structure": {"cell": {"a": 5.081, "c": 8.223}, "sites": [["Co", "1a", 0, 0, 0], ["Co", "3j", 0.4961, 0.5039, 0], ["Co", "3k", 0.8405, 0.1595, 0.5], ["Co", "6n", 0.165, 0.835, 0.2452], ["Rh", "1d", "1/3", "2/3", 0.5], ["Rh", "2i", "2/3", "1/3", 0.2528]], "relaxed_in": "r²SCAN", "starting_structure": "a calculated one from the Alexandria database"}, "ground_state": {"method": "r²SCAN", "program": "our DFT code", "energy_above_hull_meV_per_atom": 26, "magnetic_order": "ferromagnetic"}, "notes_on_the_results": {"notes": ["The remaining notes are on the crystal's structure and ground state.", "The ground state leaves out spin–orbit coupling, which is strong on Rh, and can change or remove the moments, and with them the order and any gap."]}, "run_times": {"this_property": ["Our DFT code, r²SCAN single point with Bader charges (16 atoms, 600 k-points, spin-polarised): 1.9 min on 16 vCPUs (Intel Xeon)."]}}